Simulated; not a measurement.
{"formula": "KFeF3", "space_group": "Cmmm", "property": "lattice thermal conductivity", "of": {"temperature_K": 300}, "method": {"name": "harmonic phonons by finite displacements in r²SCAN+U", "program": "Our DFT code for the forces and phonopy 4.13 for the interpolation, with our own scripts for the force constants and sums", "known_error": "In our tests of r²SCAN, 11 of 136 crystals with a measured structure had an imaginary mode, and in 7 crystals whose lowest mode was at 20i to 73i cm⁻¹, VASP's lay within 9 cm⁻¹ of it."}, "notes": ["Wavevectors q are in the reciprocal axes of the conventional cell.", "The remaining notes are on the crystal's structure and ground state.", "In our tests on five chlorides and bromides, the gap in r²SCAN with a U was up to 1.5 eV too narrow. We have tested no fluoride, whose gap may be several eV too narrow.", "r²SCAN+U can choose the wrong magnetic order, or give one to a crystal that really has none.", "With a U, an order of the d orbitals can distort a crystal far more than it really does."], "caution": "Some of these results are doubtful; see the notes after them.", "structure": {"cell": {"a": 5.673, "b": 5.9, "c": 4.172}, "sites": [["K", "2a", 0, 0, 0], ["Fe", "2c", 0.5, 0, 0.5], ["F", "2b", 0.5, 0, 0], ["F", "4f", 0.25, 0.25, 0.5]], "relaxed_in": "r²SCAN+U (U = 2.5 eV on Fe)", "starting_structure": "a measured one from the Crystallography Open Database"}, "values": {"conductivity_W_per_m_K": null}, "ground_state": {"method": "r²SCAN+U", "program": "our DFT code", "energy_above_hull_meV_per_atom": 0, "magnetic_order": "antiferromagnetic"}, "notes_on_the_results": {"notes": ["No conductivity was calculated, since the Boltzmann equation needs every phonon to be real.", "There are imaginary modes at 4 of the 8 wavevectors that were calculated. The lowest calculated mode is 597i cm⁻¹ at q = (1, 0, 1/2). It has 100% of its kinetic energy on F. F moves furthest. So the crystal, as calculated, would distort at 0 K.", "In a magnet with a gap, an imaginary mode of over half the spectrum's highest frequency may mean that the electrons' calculated state is itself unstable, or nearly so, to another order of charges or orbitals. Its size may then be far off, and it needn't show that the real crystal distorts.", "Its d or f orbitals are ordered, and how its modes split depends on which of their states the search found.", "The remaining notes are on the crystal's structure and ground state.", "The crystal's relaxation began in space group Pm-3m with 5 atoms in the primitive cell, and didn't keep that symmetry."]}, "run_times": {"this_property": ["Our DFT code, r²SCAN+U single point (10 atoms, 128 k-points, spin-polarised): 18 s on 4 vCPUs (AMD EPYC).", "Our DFT code, r²SCAN+U single point, 41 runs (spin-polarised): from 10 s (10 atoms, 128 k-points) to 67 s (20 atoms, 64 k-points) on 16 vCPUs (AMD EPYC), summing to 21 min.", "Our DFT code, PBEsol+U single point, 4 runs (10 atoms, spin-polarised): from 6 s (48 k-points, light settings) to 7 s (4×4×4 k-mesh) on 4 vCPUs (AMD EPYC), summing to 26 s.", "Our DFT code, PBEsol+U search for the lowest filling of the orbitals, 2 runs (10 atoms, 16 k-points, spin-polarised, light settings): 3 to 9 s each on 4 vCPUs (AMD EPYC).", "Our DFT code, PBEsol+U relaxation (10 atoms, 4×4×4 k-mesh, spin-polarised, 5 steps): 14 s on 4 vCPUs (AMD EPYC).", "Our DFT code, PBEsol+U relaxation (10 atoms, 300 k-points, spin-polarised, 2 steps): 8 s on 16 vCPUs (AMD EPYC).", "Our DFT code, PBEsol+U single point with band energies, 2 runs (10 atoms, 300 k-points, spin-polarised): 12 s (bands at 8 k-points) and 18 s (bands at 72 k-points) on 4 vCPUs (AMD EPYC).", "Our DFT code, PBEsol+U DFPT permittivity and Born charges with their ground state (10 atoms, 5×5×5 k-mesh, further k-points of its own for the field's response, spin-polarised): 31 s on 16 vCPUs (AMD EPYC).", "phonopy, phonon spectrum and thermal properties from given force constants (5 atoms): 2 s on 4 vCPUs (Intel Xeon).", "phonopy, phonon density of states from given force constants (5 atoms): 2 s on 4 vCPUs (Intel Xeon).", "Together these used 5.9 vCPU-hours."]}}